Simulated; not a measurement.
{"formula": "Y6C2PTe3", "space_group": "C2/m", "property": "electric field gradients and quadrupole couplings", "method": {"name": "r²SCAN", "program": "dft", "known_error": "In our tests on 74 crystals, 83 quadrupole couplings of various elements lay typically 10% from the measured ones, and within 25% four times in five, though small ones can be far off."}, "notes": ["The gradients are for atoms at rest. Vzz is the tensor's principal value of largest size. A site's number counts its element's sites in the structure's order.", "Spin–orbit coupling is left out, which can move the gradients at and beside Te. In our tests it moved some heavy elements' by next to nothing, and Bi's in Bi₂Se₃ by over half."], "caution": "Some of these results are doubtful; see the notes after them.", "values": {"sites": {"Y1": {"Vzz_1e21_V_per_m2": -2.07, "asymmetry": 0.23}, "Y2": {"Vzz_1e21_V_per_m2": -2.14, "asymmetry": 0.25}, "C": {"Vzz_1e21_V_per_m2": 0.1, "asymmetry": 0.36, "Vzz_axis": "at 77° to its shortest bond (to Y)"}, "P": {"Vzz_1e21_V_per_m2": 0.55, "asymmetry": 0.24}, "Te1": {"Vzz_1e21_V_per_m2": 9.33, "asymmetry": 0.61}, "Te2": {"Vzz_1e21_V_per_m2": 8.98, "asymmetry": 0.29}}}, "structure": {"cell": {"a": 6.849, "b": 11.849, "c": 7.341, "beta": 108.14}, "sites": [["Y", "4i", 0.2918, 0, 0.8068], ["Y", "8j", 0.2434, 0.1784, 0.1967], ["C", "4g", 0, 0.3328, 0], ["P", "2a", 0, 0, 0], ["Te", "2d", 0, 0.5, 0.5], ["Te", "4h", 0, 0.1603, 0.5]], "relaxed_in": "r²SCAN", "starting_structure": "a calculated one from the Alexandria database"}, "ground_state": {"method": "r²SCAN", "program": "dft", "energy_above_hull_meV_per_atom": 8, "magnetic_order": "none"}, "notes_on_the_results": {"notes": ["At C, a coarser mesh of k-points changes the gradient by 6%.", "By Löwdin's projections, C's p orbital along the axis of Vzz holds 1.18 electrons, and the two across it 1.17 each on average. These counts move charge from anions to cations, so they compare only between sites with like neighbours, and to about 0.03 electron. In our tests an imbalance of under 0.2 electron followed the gradient poorly.", "At Y1, Y2, P, Te1 and Te2, a coarser mesh of k-points may change the gradient by up to a quarter, or by 0.04 × 10²¹ V/m² where it is small."]}, "run_times": {"this_property": ["r²SCAN single point with electric field gradients, 2 runs (12 atoms): 13 s (360 k-points) and 23 s (672 k-points) on 16 vCPUs (AMD EPYC).", "r²SCAN single point (12 atoms, 360 k-points): 19 s on 16 vCPUs (AMD EPYC).", "Together these used 15 vCPU-minutes."]}}